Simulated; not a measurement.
{"formula": "NiPd5Au2", "space_group": "Pbam", "property": "orbital make-up of the electronic states", "method": {"name": "r²SCAN, with Löwdin's projections of the states", "program": "our DFT code", "known_error": "In our tests on 61 crystals, our DFT code and VASP agreed within 0.05 eV on a centre and 1 point on a share nine times in ten, but another choice of orbitals often changes a share by 10 to 60% of itself, and typically moves a centre by 0.1 eV, or by 0.3 for an early metal's d and 0.7 for a metal's p."}, "notes": ["Our DFT code projects the states on free atoms' orbitals, made orthogonal by Löwdin's method, and our own script averages over energy, so counts and shares are approximate.", "A shell's centre is the mean energy of the middle 80% of its filled states, over all its element's atoms, and its marks are the means around their 10% and 90% points. Its count includes its share of the bonds, so a formally empty shell has one too.", "Energies are from the Fermi level, and states are counted down to −12 eV. A shell may have gaps between its marks, so its centre is a mean and needn't be a level. Weight in a distant band can pull a mark far out, and the centre too.", "Densities of states are of both spins, and are converged to about 5%, except beside narrow peaks and in dips. Those at the Fermi level are averaged over about 0.1 eV, so beside a steep edge they take in its tail.", "The rest of the states lies in shells that aren't named, such as most elements' outer s, or in no orbital, as between the atoms. Most metals' empty p shells aren't projected on, so their neighbours' counts and shares take in part of that weight.", "These states are calculated without spin–orbit coupling, which would split Au 5d.", "The remaining notes are on the crystal's structure and ground state.", "r²SCAN can give a metal moments that are too large, or that the real one lacks, and can choose the wrong order."], "values": {"filled_shells": {"Ni 3d": {"electrons_per_atom": 8.6, "centre_eV": -2.36, "lower_mark_eV": -4.2, "upper_mark_eV": -0.8}, "Pd 4d": {"electrons_per_atom": 9.4, "centre_eV": -2.33, "lower_mark_eV": -4.8, "upper_mark_eV": -0.5}, "Au 5d": {"electrons_per_atom": 9.7, "centre_eV": -4.17, "lower_mark_eV": -5.5, "upper_mark_eV": -1.3}}, "states_at_the_fermi_level_per_eV_per_atom": 0.63, "mean_states_per_eV_per_atom_in_ranges_from_the_fermi_level": {"−1.5 to 0 eV": 1.74, "−0.3 to 0 eV": 1.04, "0 to 0.3 eV": 0.5, "0 to 1.5 eV": 0.42}, "shares_at_the_fermi_level_percent": {"Pd 4d": 69, "Ni 3d": 10, "Au 5d": 6, "the rest": 15}, "states_at_the_fermi_level_per_eV_per_atom_of_its_element": {"Ni 3d": 0.5, "Pd 4d": 0.7, "Au 5d": 0.16}}, "structure": {"cell": {"a": 5.579, "b": 11.082, "c": 3.928}, "sites": [["Ni", "2a", 0, 0, 0], ["Pd", "2c", 0, 0.5, 0], ["Pd", "4g", -0.0006, 0.2449, 0], ["Pd", "4h", 0.2557, 0.6215, 0.5], ["Au", "4h", 0.2506, 0.8756, 0.5]], "relaxed_in": "r²SCAN", "starting_structure": "a calculated one from the Alexandria database"}, "ground_state": {"method": "r²SCAN", "program": "our DFT code", "energy_above_hull_meV_per_atom": 24, "magnetic_order": "ferromagnetic"}, "notes_on_the_results": {"notes": ["Within 1.5 eV of the Fermi level the density of states, per eV and atom and averaged over about 0.1 eV, is highest (2.08) at −0.60 eV. Within 1.5 eV of the Fermi level it is lowest (0.27) at +1.05 eV."]}, "run_times": {"this_property": ["Our DFT code, r²SCAN single point with density of states (16 atoms, 252 k-points, 1,224-point k-mesh for the density of states, spin-polarised): 3.7 min on 16 vCPUs (Intel Xeon)."]}}